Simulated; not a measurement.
{"formula": "Sc6Ge2PS3", "space_group": "C2/m", "property": "plasma frequency and Fermi velocity", "method": {"name": "r²SCAN", "program": "The DFT code and BoltzTraP2 26.3.1", "known_error": "In our tests on 28 metals, its plasma frequencies missed the measured ones by 13% in the median and were mostly too high, most of all in the magnets Fe and FeSn, at 1.7 and 2.6 times the measured."}, "notes": ["BoltzTraP2 interpolated the bands from 614 irreducible k-points. The sums over the Fermi surface are at 300 K, without spin–orbit coupling. The plasma frequency is Drude's, unscreened. All electrons are taken to have one mean free path λ, which isn't calculated. Correlations that make electrons heavier are left out."], "values": {"plasma_frequency_eV": 3.3, "rms_fermi_velocity_1e5_m_per_s": 6.14, "resistivity_times_mean_free_path_1e-16_ohm_m2": 29.0, "lowest_plasma_frequency_eV": 3.05, "highest_plasma_frequency_eV": 3.42, "resistivity_times_mean_free_path_along_best_axis_1e-16_ohm_m2": 26.2, "resistivity_times_mean_free_path_along_worst_axis_1e-16_ohm_m2": 34.8}, "structure": {"cell": {"a": 16.5, "b": 3.769, "c": 7.584, "beta": 103.65}, "sites": [["Sc", "4i", 0.1643, 0, 0.0839], ["Sc", "4i", 0.1657, 0, 0.5831], ["Sc", "4i", 0.4983, 0, 0.756], ["Ge", "4i", 0.3331, 0, 0.6667], ["P", "2a", 0, 0, 0], ["S", "2c", 0, 0, 0.5], ["S", "4i", 0.3345, 0, 0.1653]], "relaxed_in": "r²SCAN", "starting_structure": "a calculated one from the Alexandria database"}, "ground_state": {"method": "r²SCAN", "program": "dft", "energy_above_hull_meV_per_atom": 11, "magnetic_order": "none"}, "notes_on_the_results": {"notes": ["The plasma frequency is 3.42 eV along b, 3.39 at 15° from the normal to the ab plane and 3.05 at 15° from a, with a root mean square of 3.30. On their own k-mesh, these sums have 0.21 states per eV and atom at the Fermi level.", "The resistivity times λ is 26.2 × 10⁻¹⁶ Ω m² along b, 27.4 at 13° from the normal to the ab plane and 34.8 at 13° from a, with a harmonic mean of 29.0."]}, "run_times": {"this_property": ["r²SCAN single point with band energies, 5 runs (12 atoms, 240 k-points): from 11 s (bands at 86 k-points) to 22 s (bands at 614 k-points) on 16 vCPUs (AMD EPYC), summing to 87 s.", "BoltzTraP2, band interpolation and Boltzmann transport, 3 runs (12 atoms, 5 bands): from 4 s (614 irreducible k-points) to 5 s (262 irreducible k-points) on 4 vCPUs (AMD EPYC), summing to 14 s.", "Together these used 24 vCPU-minutes."]}}